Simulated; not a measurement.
{"formula": "NaLuS2", "space_group": "R-3m", "property": "point defect", "of": {"defect": "Mg on Na's site"}, "method": {"name": "r²SCAN supercell at one k-point, searched from several starting structures in PBEsol, corrected for its size, and set against HSE06's band edges", "program": "VASP 6.6.1, with our DFT code for the band edges and the permittivity, and pydefect 0.10.1 for the correction"}, "notes": ["Charges from +1 to −1 were calculated, in a supercell of 48 atoms whose images lie 10.4 Å apart. There, at one mean-value k-point, away from Γ, VASP relaxed ten defect structures with PBEsol, and then, with r²SCAN, the best at each charge that the defect held. A relaxation stops, often at its first step in the second functional, once it is predicted to gain under 4 meV more in the first or 8 meV in the second, and that gain is counted. One that runs out of steps may have up to 50 meV left. The size correction (after Kumagai and Oba) uses a static permittivity of 8.2 to 14.1 by axis.", "The remaining notes are on the crystal's structure and ground state.", "The gap in r²SCAN is typically 20 to 30% too narrow, by our tests."], "caution": "Some of these results are doubtful; see the notes after them.", "values": {"host_band_gap_eV": 3.28, "stable_charges": [1, 0], "further_charges_may_be_stable": true, "transition_levels": [{"charges": "+1/0", "above_valence_band_eV": 3.23, "below_conduction_band_eV": 0.05, "kind": "shallow donor"}], "formation_energy_with_fermi_level_at_valence_band_top_eV": {"+1": -2.39, "0": 0.84}, "formation_energy_with_fermi_level_in_mid_gap_eV": -0.75, "growth_for_these_energies": {"favours_the_defect": "most", "chemical_potentials_from_elements_at_0_K_eV": {"Mg": 0.0, "Na": -0.81}, "in_equilibrium_with": ["elemental Mg", "solid Lu₅S₆ (structure by analogy)", "solid MgS from the Materials Project"]}}, "structure": {"cell": {"a": 3.886, "c": 19.825}, "sites": [["Na", "3a", 0, 0, 0], ["Lu", "3b", 0, 0, 0.5], ["S", "6c", 0, 0, 0.2414]], "relaxed_in": "r²SCAN", "starting_structure": "a measured one from the Crystallography Open Database"}, "ground_state": {"method": "r²SCAN", "program": "our DFT code", "energy_above_hull_meV_per_atom": 0, "magnetic_order": "none"}, "notes_on_the_results": {"notes": ["Aligned by the mean electrostatic potential, HSE06's valence-band top lies 0.40 eV below r²SCAN's, and its conduction-band bottom 0.20 eV above r²SCAN's, whose gap is 2.68 eV with the supercell's settings. Unless it is said below, a deep level stays put while those edges move, so its depth changes by that edge's shift.", "The level (+1/0) is shallow: no deeper state of its electron was found by a search that began in PBEsol, and a hydrogen-like model with a calculated band mass of 0.52 free-electron masses binds it by roughly 0.05 eV.", "At a charge of +1, it has 6 S at 2.74 Å, where Na had 6 S at 2.89 Å.", "At a charge of −1 the extra electrons spread widely from each of the search's usual starting structures that settled in PBEsol, whose conduction band lies too low. So four distorted starting structures were relaxed again at a k-point where that band lies 0.33 eV higher. None gave a settled structure with those electrons localised in the gap. A DX centre isn't ruled out.", "With the Fermi level less than 2.39 eV above the valence-band top its energy is below zero, so it would form until it had pushed the Fermi level back.", "Only the nearest neighbours are listed, so longer bonds may be left out. HSE06 often makes so wide a gap too narrow, by a few tenths of an eV or, in the widest, by over 2 eV, so levels may lie further from one edge or both than is given, and one just inside the true gap may be missed. The edges' error also passes into the formation energies of charged states, and of those with a shallow or localised carrier."], "on_the_method": {"known_error": "Twenty donors' levels were 0.15 eV from measured ones on average, but the seven deeper than 0.1 eV were 0.4 off and the worst 1.4; formation energies were 0.5 eV off for Schottky and Frenkel pairs, nearly all in halides, and a like calculation of neutral oxygen vacancies was 0.8 eV off."}}, "run_times": {"this_property": ["Our DFT code, r²SCAN single point (4 atoms, 108 k-points): 4 s on 4 vCPUs (Intel Xeon).", "Our DFT code, HSE06 single point (4 atoms, 108 k-points): 8 s on 16 vCPUs (AMD EPYC).", "Our DFT code, r²SCAN single point with band energies (4 atoms, 256 k-points, bands at 4 k-points): 8 s on 4 vCPUs (Intel Xeon).", "Our DFT code, r²SCAN DFPT Γ-point phonons, permittivity and Born charges with their ground state (4 atoms, 108 k-points, further k-points of its own for the field's response): 42 s on 4 vCPUs (Intel Xeon).", "pydefect, finite-size charge corrections, 9 runs: 2 to 3 s each on 4 vCPUs, summing to 19 s.", "Its runs, timed or not, include those on the perfect crystal, and any on an element, but not those behind its hull of competing phases."]}}